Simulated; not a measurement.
{"material": "amorphous SiO₂/largely crystalline HfO₂ with an oxide layer of 50% Ta and 50% Y, at 3.6×10¹⁴ cations/cm²", "family": "thinner and thicker dipole layers between amorphous silica and largely crystalline hafnia", "design": {"dopant": "Y", "codopant": "Ta", "share": 50, "cations": 4}, "added_cations_1e14_per_cm2": {"Ta": 1.81, "Y": 1.81}, "method": "Learned potentials made this structure. NEP89 quenched the two films, and PET-MAD relaxed them, and then, with every mass set to 25 u, melted the middle of the stack at 5000 K, held it at 3200 K for 4.5 ps, cooled it to 1400 K in 9 ps and then to 100 K, and relaxed it. r²SCAN at 500 eV (PAW, Γ point, dipole correction) then relaxed it for up to 12 steps, towards 0.12 eV/Å. Atoms tagged 0 stayed where the potentials put them, and those tagged 2 moved as one body. The undoped stacks' and crystalline oxides' values were calculated beforehand in the DFT code, with the same PAW files. A threshold shift is the vacuum step of a blank, which is the same stack with a layer of HfO₂, less this stack's. The blank's layer has as many cations as this one. What HSE06 adds to the blank is taken from a blank with eight. No cell was tested for whether bonds still join the silica to the hafnia.", "check_against_measurements": "At this dose the method failed its check. With La, Al and Y, mean shifts from the blank were 0.165 V off, where predicting no shift gives 0.166, though the three came out in the measured order. From the stack with no layer, which wasn't the check's zero, they were 0.05 V off. The measured values were interpolated or scaled from other doses, and the other elements and quantities are unchecked at this one. Measured with Ta alone, in other stacks: about +0.1 V from a cap of unknown dose (Sato et al., VLSI Symposium 2008). Measured with Y alone, in other stacks: −0.14 V for 0.1 nm of its oxide, and −0.22 V for 0.7 nm (Zheng et al., IEEE Transactions on Electron Devices, 2022).", "limits": "There is no silicon channel, gate metal or fixed charge, and the layer was put at the interface by hand. The potentials have no explicit long-range electrostatics. PET-MAD's energies favour large dipoles more than r²SCAN's do, so it probably exaggerates differences between layers. The slab's free faces can set its gap. The melt's height is fixed by an assumed volume for each oxide, which the added thickness mostly repeats.", "note": "This is one small glass. Its step scatters from glass to glass by 0.6 to 1.2 V, depending on the layer, so only the mean of many is a prediction. A state's shares are as the DFT code divides it among the atoms, and another division would give other shares.", "zero_of_the_shifts": "The blank only adds HfO₂ to HfO₂, which should shift nothing, yet its vacuum step lies 0.21 ± 0.05 V from that of the stack with no layer, for an unknown cause. So the zero of these shifts is unsure by about that much, and those from the blank were mostly more negative than the measured ones. This layer's mean shift is negative from the blank and positive from the stack with no layer, so the calculation doesn't show which way it moves a threshold.", "threshold_shift_of_all_cells_V": {"mean": -0.13, "standard_error": 0.082, "cells": 127, "mean_from_the_stack_with_no_layer": 0.084}, "r2SCAN": {"vacuum_step_hafnia_less_silica_eV": 0.626, "slab_gap_eV": 2.882, "highest_filled_state_shares": {"O": 0.95, "Si": 0.0, "Hf": 0.05, "Ta": 0.0, "Y": 0.0}, "lowest_empty_state_shares": {"O": 0.57, "Si": 0.43, "Hf": 0.0, "Ta": 0.0, "Y": 0.0}, "threshold_shift_V": -1.29, "largest_force_left_eV_per_angstrom": 0.23, "dopants": {"Ta": {"effective_coordination_number": 5.02, "oxygen_bond_angstrom": 1.954, "share_of_its_oxygens_on_Si": 0.2, "share_of_its_oxygens_on_Hf": 0.8}, "Y": {"effective_coordination_number": 5.55, "oxygen_bond_angstrom": 2.288, "share_of_its_oxygens_on_Si": 0.18, "share_of_its_oxygens_on_Hf": 0.82}}, "Si_O_Si_bridges": 44, "oxygens_on_one_Si": 7, "O_O_bonds": 0}, "structure_from_the_learned_potentials": {"cell_angstrom": [10.5, 10.5, 28.0], "elements": "O Si Si O Si Si O O O O O O O O Si Si O Si O O Si O Si O O O O O O O O O Si Si Si Si O Si O O O O O O O O O Si Si Si O O Si O Si Si Si O O Si O Si O O O O O O O O Si O O O O Hf O Hf Hf O O Hf O O Hf O O O O O O O O O Hf O O O O Hf Hf O Hf Hf Hf O O Hf O Hf O O Hf Hf Hf O Hf O Hf Hf O Hf O O O O O O O O O O O O Hf O O Hf O O Hf Hf O O O O O O Ta Ta O Y Y O O O", "tags": "001111010100100111101010100001111000001110011111100001000101111000001001212112212111211222221112121212211222212222211212111111122121111222211212111111111111", "positions_angstrom": [[3.792, 8.636, 7.676], [7.759, 6.128, 5.943], [9.012, 1.11, 9.103], [5.583, 9.408, 12.254], [10.454, 8.772, 8.951], [2.2, 9.53, 10.972], [2.529, 9.743, 5.747], [4.305, 5.107, 9.941], [0.84, 8.974, 7.55], [9.652, 7.371, 9.013], [9.82, 1.981, 8.079], [0.315, 0.647, 6.059], [0.878, 8.922, 10.262], [5.934, 2.507, 5.653], [5.158, 8.145, 8.418], [5.784, 0.479, 11.884], [9.271, 2.536, 13.33], [3.189, 1.029, 9.074], [5.061, 6.748, 11.965], [5.305, 6.587, 8.035], [2.843, 1.637, 11.801], [7.894, 6.068, 7.554], [4.36, 5.287, 11.631], [7.062, 10.428, 5.607], [6.456, 3.129, 9.661], [6.581, 5.103, 5.495], [7.075, 1.338, 7.805], [5.059, 8.904, 5.37], [7.426, 7.683, 5.534], [5.193, 8.375, 9.969], [2.496, 9.161, 17.11], [4.366, 1.201, 12.13], [7.859, 3.59, 10.389], [0.003, 4.905, 6.082], [1.467, 10.311, 6.832], [2.9, 5.617, 5.876], [6.392, 8.9, 7.675], [5.436, 4.038, 5.96], [0.648, 1.164, 15.528], [2.801, 5.339, 12.072], [8.609, 2.044, 10.3], [0.161, 3.307, 5.929], [8.515, 2.015, 5.756], [7.778, 4.14, 11.86], [1.862, 0.316, 11.909], [2.414, 2.814, 12.759], [2.827, 2.118, 10.212], [8.06, 1.634, 13.802], [6.03, 1.674, 9.093], [7.073, 1.446, 6.186], [10.377, 5.223, 7.681], [4.625, 1.343, 8.384], [3.629, 8.592, 6.04], [8.669, 4.733, 9.563], [6.535, 8.962, 6.036], [9.963, 1.967, 6.459], [4.356, 5.309, 8.3], [6.211, 0.599, 10.286], [9.2, 5.596, 5.361], [1.687, 4.276, 12.579], [3.196, 10.11, 9.825], [4.734, 8.241, 11.512], [9.34, 10.06, 9.098], [1.372, 5.433, 5.408], [4.016, 4.548, 5.289], [2.956, 5.472, 7.502], [5.168, 4.098, 7.576], [2.117, 0.875, 7.906], [8.69, 0.164, 14.184], [3.246, 7.139, 5.468], [9.157, 5.873, 8.534], [6.912, 1.227, 12.717], [4.242, 7.46, 22.711], [2.689, 1.42, 17.055], [0.745, 10.274, 22.666], [5.948, 0.051, 18.614], [0.696, 6.395, 18.786], [0.744, 3.654, 21.176], [4.245, 8.906, 21.189], [7.68, 3.869, 18.904], [5.996, 5.069, 20.694], [2.475, 5.282, 18.554], [7.809, 6.315, 18.55], [4.246, 6.422, 18.9], [4.243, 3.653, 21.178], [8.894, 0.922, 16.741], [7.711, 9.214, 19.033], [5.996, 10.319, 20.704], [0.743, 5.019, 22.651], [7.742, 10.273, 22.665], [7.746, 5.02, 22.651], [2.494, 5.068, 20.695], [7.707, 1.259, 18.869], [5.885, 1.451, 17.104], [0.936, 2.612, 17.114], [7.741, 2.216, 22.707], [8.021, 8.008, 14.958], [7.741, 7.46, 22.71], [5.943, 3.966, 16.816], [5.993, 6.315, 22.281], [9.563, 4.486, 12.908], [4.242, 2.214, 22.709], [0.744, 8.907, 21.191], [2.468, 0.039, 18.582], [7.648, 2.548, 17.226], [2.494, 2.539, 20.894], [9.494, 7.793, 20.899], [7.744, 8.906, 21.19], [9.492, 10.319, 20.709], [6.009, 5.306, 18.464], [5.993, 7.792, 20.898], [2.493, 10.32, 20.707], [9.493, 6.314, 22.281], [9.492, 1.072, 22.29], [2.493, 6.315, 22.281], [9.546, 3.587, 17.051], [9.519, 5.154, 18.439], [0.744, 2.216, 22.706], [9.351, 0.053, 18.66], [5.993, 1.068, 22.288], [0.775, 9.146, 19.061], [0.847, 7.863, 17.369], [5.14, 4.328, 12.658], [4.294, 3.919, 19.022], [0.797, 3.868, 18.958], [0.877, 4.601, 13.95], [4.184, 9.159, 19.092], [9.493, 2.54, 20.895], [4.248, 10.272, 22.663], [5.742, 6.626, 16.862], [4.245, 5.019, 22.651], [9.621, 9.175, 17.153], [9.809, 6.475, 16.669], [0.617, 1.169, 18.504], [4.188, 7.873, 17.481], [9.494, 5.068, 20.694], [5.992, 2.54, 20.895], [7.742, 3.655, 21.176], [2.494, 7.794, 20.899], [4.223, 1.188, 19.001], [4.252, 2.581, 17.519], [2.494, 1.07, 22.289], [5.747, 9.226, 17.104], [0.744, 7.46, 22.71], [3.121, 8.437, 11.705], [2.559, 3.895, 17.036], [9.749, 6.612, 12.922], [8.373, 5.228, 14.589], [9.958, 10.298, 15.49], [9.458, 6.947, 14.706], [0.465, 4.174, 11.504], [6.389, 4.409, 14.44], [7.539, 7.953, 17.13], [0.282, 8.499, 15.129], [2.519, 6.679, 17.016], [7.287, 2.47, 14.989]]}, "structure_after_r2SCAN": {"cell_angstrom": [10.5, 10.5, 28.0], "elements": "O Si Si O Si Si O O O O O O O O Si Si O Si O O Si O Si O O O O O O O O O Si Si Si Si O Si O O O O O O O O O Si Si Si O O Si O Si Si Si O O Si O Si O O O O O O O O Si O O O O Hf O Hf Hf O O Hf O O Hf O O O O O O O O O Hf O O O O Hf Hf O Hf Hf Hf O O Hf O Hf O O Hf Hf Hf O Hf O Hf Hf O Hf O O O O O O O O O O O O Hf O O Hf O O Hf Hf O O O O O O Ta Ta O Y Y O O O", "tags": "001111010100100111101010100001111000001110011111100001000101111000001001212112212111211222221112121212211222212222211212111111122121111222211212111111111111", "positions_angstrom": [[3.792, 8.636, 7.676], [7.759, 6.128, 5.943], [8.95, 1.072, 9.026], [5.574, 9.351, 12.252], [10.461, 8.769, 8.955], [2.223, 9.533, 10.977], [2.529, 9.743, 5.747], [4.306, 5.097, 9.93], [0.84, 8.974, 7.55], [9.669, 7.36, 9.011], [9.82, 1.981, 8.079], [0.315, 0.647, 6.059], [0.881, 8.957, 10.26], [5.934, 2.507, 5.653], [5.158, 8.145, 8.418], [5.805, 0.399, 11.835], [9.481, 2.174, 12.931], [3.189, 1.031, 9.084], [5.083, 6.706, 11.956], [5.305, 6.587, 8.035], [2.894, 1.644, 11.832], [7.894, 6.068, 7.554], [4.402, 5.238, 11.64], [7.062, 10.428, 5.607], [6.367, 3.104, 9.605], [6.581, 5.103, 5.495], [7.075, 1.338, 7.805], [5.059, 8.904, 5.37], [7.426, 7.683, 5.534], [5.186, 8.343, 9.967], [2.815, 8.34, 16.687], [4.427, 1.191, 12.111], [7.777, 3.54, 10.279], [0.003, 4.905, 6.082], [1.467, 10.311, 6.832], [2.9, 5.617, 5.876], [6.392, 8.9, 7.675], [5.436, 4.038, 5.96], [0.737, 0.408, 15.185], [2.838, 5.336, 12.076], [8.526, 2.012, 10.204], [0.161, 3.307, 5.929], [8.515, 2.015, 5.756], [7.696, 3.977, 11.776], [1.923, 0.313, 11.926], [2.476, 2.817, 12.819], [2.852, 2.114, 10.233], [8.315, 1.266, 13.532], [6.014, 1.621, 9.095], [7.073, 1.446, 6.186], [10.377, 5.223, 7.681], [4.625, 1.343, 8.384], [3.629, 8.592, 6.04], [8.629, 4.708, 9.53], [6.535, 8.962, 6.036], [9.963, 1.967, 6.459], [4.356, 5.309, 8.3], [6.191, 0.499, 10.221], [9.2, 5.596, 5.361], [1.728, 4.266, 12.534], [3.208, 10.102, 9.814], [4.73, 8.187, 11.511], [9.328, 10.036, 9.036], [1.372, 5.433, 5.408], [4.016, 4.548, 5.289], [2.956, 5.472, 7.502], [5.168, 4.098, 7.576], [2.117, 0.875, 7.906], [8.906, -0.238, 13.703], [3.246, 7.139, 5.468], [9.157, 5.873, 8.534], [7.025, 1.093, 12.545], [4.49, 6.606, 22.3], [2.904, 0.586, 16.673], [0.992, 9.42, 22.256], [6.208, -0.796, 18.199], [0.957, 5.561, 18.367], [0.992, 2.801, 20.766], [4.492, 8.052, 20.778], [7.919, 3.063, 18.541], [6.244, 4.216, 20.284], [2.739, 4.448, 18.139], [8.05, 5.494, 18.094], [4.567, 5.61, 18.419], [4.491, 2.8, 20.768], [8.955, 0.05, 16.352], [7.972, 8.368, 18.596], [6.244, 9.466, 20.294], [0.991, 4.166, 22.241], [7.989, 9.42, 22.255], [7.994, 4.167, 22.241], [2.742, 4.214, 20.285], [7.928, 0.446, 18.524], [6.121, 0.623, 16.693], [1.171, 1.778, 16.768], [7.989, 1.362, 22.296], [8.621, 7.761, 14.654], [7.989, 6.607, 22.299], [6.126, 3.154, 16.54], [6.241, 5.462, 21.871], [9.52, 4.129, 12.619], [4.49, 1.36, 22.299], [0.992, 8.054, 20.781], [2.723, -0.81, 18.182], [7.859, 1.764, 16.88], [2.742, 1.686, 20.483], [9.742, 6.939, 20.489], [7.992, 8.053, 20.78], [9.74, 9.466, 20.299], [6.271, 4.482, 18.113], [6.241, 6.939, 20.488], [2.741, 9.467, 20.296], [9.741, 5.461, 21.871], [9.74, 0.219, 21.88], [2.741, 5.462, 21.871], [9.788, 2.781, 16.698], [9.784, 4.362, 18.043], [0.992, 1.362, 22.295], [9.566, -0.738, 18.277], [6.241, 0.215, 21.878], [1.096, 8.289, 18.667], [1.137, 7.075, 16.987], [5.176, 4.248, 12.62], [4.508, 3.091, 18.637], [1.061, 3.046, 18.558], [0.816, 4.712, 13.822], [4.456, 8.309, 18.661], [9.74, 1.687, 20.485], [4.496, 9.418, 22.252], [6.043, 5.741, 16.219], [4.492, 4.166, 22.241], [9.981, 8.44, 16.778], [10.055, 5.83, 16.262], [0.84, 0.331, 18.132], [4.471, 7.059, 17.013], [9.742, 4.214, 20.283], [6.24, 1.687, 20.484], [7.99, 2.801, 20.766], [2.742, 6.94, 20.488], [4.475, 0.342, 18.598], [4.48, 1.734, 17.143], [2.741, 0.217, 21.878], [6.049, 8.36, 16.685], [0.992, 6.606, 22.3], [3.118, 8.4, 11.678], [2.798, 3.067, 16.627], [9.695, 6.266, 12.439], [8.514, 4.892, 14.304], [10.028, 9.538, 15.057], [9.908, 6.451, 14.26], [0.61, 3.99, 11.399], [6.484, 4.158, 14.463], [7.89, 7.145, 16.681], [0.704, 7.881, 14.681], [2.787, 5.848, 16.612], [7.657, 2.076, 14.78]]}, "run_times": ["melt and quench of 2 cells with the learned potential PET-MAD, 64 runs (156 atoms): 2,221 to 5,518 s each on 4 vCPUs (AMD EPYC, Intel Xeon).", "r²SCAN relaxation, 127 runs (156 atoms): 96 to 543 s each on 16 vCPUs (AMD EPYC, Intel Xeon).", "HSE06 single point, 4 runs (156 atoms): 345 to 803 s each on 16 vCPUs (AMD EPYC, Intel Xeon)."]}